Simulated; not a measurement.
{"formula": "Hf2TiO6", "space_group": "P4_2/mnm", "property": "Seebeck coefficient against doping and temperature", "of": {"carriers": "holes"}, "method": {"name": "Boltzmann equation at a constant relaxation time, on HSE06's bands with spin–orbit coupling, as our own script fitted them to its levels and r²SCAN's", "program": "The DFT code and BoltzTraP2 26.3.1", "known_error": "In our only tests with gaps over 1 eV in r²SCAN, on three oxides and TiCoSb, whose gaps reach 2.2 eV, it fell short of all 14 measured coefficients, typically by a third. Our checks add no k-points between the lines that a note describes, so a value can occasionally be off by several times what they show, above all where many bands cross near an edge, as in a supercell."}, "notes": ["Each mass is that of one parabolic band with as many holes and the same conductivity or Seebeck coefficient.", "The values without an axis are for grains of all orientations side by side.", "While one sign of carrier conducts, the coefficient depends on how the relaxation time changes with energy, and not on its length. The second set of values has scattering in proportion to the density of states, which in doped crystals missed measurements by more, nearly always falling short, and sometimes had the wrong sign.", "Doping only moves the Fermi level in the static crystal's bands, which is crude at 10²¹ per cm³. Phonon drag and polarons are left out, and whether the crystal can be so doped or so heated isn't calculated.", "The remaining notes are on the crystal's structure and ground state.", "In a wide-gap oxide of Ti, V, Nb, Ta, Mo or W, the gap in r²SCAN is typically 0 to 15% below the measured edge of absorption, by our tests."], "caution": "Some of these results are doubtful; see the notes after them.", "structure": {"cell": {"a": 4.756, "c": 9.4}, "sites": [["Hf", "4e", 0, 0, 0.3329], ["Ti", "2a", 0, 0, 0], ["O", "4f", 0.2956, 0.2956, 0], ["O", "8j", 0.3089, 0.3089, 0.3411]], "relaxed_in": "r²SCAN", "starting_structure": "a calculated one from the Alexandria database"}, "values": {"net_doping_per_cm3": [1e+18, 1e+19, 1e+20, 1e+21], "seebeck_coefficient_microvolt_per_K": {"300 K": [582, 384, 194, 57], "600 K": [669, 471, 276, 107], "900 K": [723, 525, 328, 149]}, "seebeck_coefficient_with_scattering_by_density_of_states_microvolt_per_K": {"300 K": [541, 344, 158, 33], "600 K": [624, 426, 232, 66], "900 K": [670, 472, 275, 95]}, "seebeck_coefficient_by_axis_microvolt_per_K": {"a": {"300 K": [581, 383, 193, 56], "600 K": [668, 470, 275, 107], "900 K": [723, 525, 329, 151]}, "c": {"300 K": [null, null, 196, null], "600 K": [672, 474, 279, 107], "900 K": [722, 524, 328, 144]}}, "conductivity_over_relaxation_time_1e18_per_ohm_m_s": {"300 K": [0.014, 0.14, 1.4, 14], "600 K": [0.014, 0.14, 1.4, 13], "900 K": [0.013, 0.13, 1.3, 13]}, "conductivity_over_relaxation_time_by_axis_1e18_per_ohm_m_s": {"a": {"300 K": [0.015, 0.15, 1.5, 14], "600 K": [0.015, 0.15, 1.5, 14], "900 K": [0.014, 0.14, 1.4, 13]}, "c": {"300 K": [null, null, 1.3, 13], "600 K": [0.013, 0.13, 1.3, 13], "900 K": [0.012, 0.12, 1.2, 12]}}, "fermi_level_below_the_valence_band_top_eV": {"300 K": [-0.11, -0.05, 0.02, 0.18], "600 K": [-0.27, -0.15, -0.03, 0.17], "900 K": [-0.46, -0.28, -0.1, 0.14]}, "conductivity_mass_in_electron_masses": {"300 K": [2.0, 2.0, 2.0, 2.0], "600 K": [2.0, 2.0, 2.0, 2.1], "900 K": [2.1, 2.1, 2.1, 2.2]}, "seebeck_mass_in_electron_masses": {"300 K": [2.0, 2.0, 2.0, 1.9], "600 K": [2.0, 2.0, 1.9, 1.9], "900 K": [2.0, 2.0, 2.0, 2.0]}, "highest_power_factor_over_relaxation_time_1e10_W_per_m_K2_s": {"300 K": 5.9, "600 K": 16, "900 K": 28}, "doping_at_that_power_factor_per_cm3": {"300 K": 2e+20, "600 K": 6e+20, "900 K": 1e+21}, "seebeck_coefficient_at_that_power_factor_microvolt_per_K": {"300 K": 136, "600 K": 140, "900 K": 149}, "gap_of_these_bands_eV": 4.31}, "ground_state": {"method": "r²SCAN", "program": "dft", "energy_above_hull_meV_per_atom": 50, "magnetic_order": "none"}, "notes_on_the_results": {"notes": ["The bands are r²SCAN's, corrected by a fit to HSE06's own levels at 36 k-points. Near the edges the fit misses a point that is left out of it by about 6 meV, on average.", "The bands have a gap of 4.31 eV, against a gap of 3.07 eV in r²SCAN with spin–orbit coupling.", "Within 0.3 eV of their top, the valence bands have maxima at Γ (one valley).", "The sums count the calculated bands' states within 1.2 eV of the band edges, with BoltzTraP2's limit on the Fermi function's argument (fd._FD_XMAX) set to 60. For the second set, our script finds the mean squared velocity at each energy in bins of 0.005 meV, on up to eight randomly shifted k-meshes.", "BoltzTraP2 interpolated the bands from 354 k-points that symmetry leaves distinct, and misses further points near the edges by about 1 meV. The crystal's lattice planes lie up to 9.4 Å apart, so each k-point near a band edge was put on a line of 12 across the zone, at right angles to those planes. As a check, the sums were repeated with lines of half as many, and with a Fourier series that is smoother from one line to the next, each time with other random shifts. That changes the given tables of Seebeck coefficients and conductivities by 5% or less, with a coefficient's size taken as at least 86 μV/K and at most 500. Any that it changes by over 5%, or doesn't give, is null, as is an axis's coefficient wherever its conductivity is. So is any mass or power factor that rests on one, or itself changes by over 10%, or whose best doping isn't settled.", "The highest power factor is sought among the dopings of 10¹⁷ to 10²¹ per cm³ that give the coefficient the carriers' own sign, and leave the Fermi level within 0.5 eV of the gap. At 900 K it is still rising at one of those limits."]}, "run_times": {"this_property": ["r²SCAN+SOC single point with band energies, 6 runs (18 atoms, 75 k-points): from 12 s (bands at 8 k-points) to 36 s (bands at 61 k-points) on 16 vCPUs (AMD EPYC), summing to 2.1 min.", "Gaussian-process model of a hybrid's correction to the bands, 3 runs: 1 to 2 s each on 4 vCPUs (AMD EPYC), summing to 4 s.", "HSE06+SOC single point with band energies, 3 runs (18 atoms, 18 k-points, light settings): from 47 s (bands at 9 k-points) to 55 s (bands at 12 k-points) on 32 vCPUs (AMD EPYC), summing to 2.6 min.", "r²SCAN+SOC single point with band energies, 3 runs (18 atoms, 75 k-points, bands at 72 k-points): 63 to 83 s each on 16 vCPUs (Intel Xeon), summing to 3.5 min.", "BoltzTraP2, band interpolation and Boltzmann transport, 3 runs (18 atoms, 14 bands): from 22 s (196 irreducible k-points) to 23 s (354 irreducible k-points) on 4 vCPUs (AMD EPYC), summing to 67 s.", "BoltzTraP2, band interpolation and search for valleys (18 atoms, 14 bands, 144 irreducible k-points): 2 s on 4 vCPUs (AMD EPYC).", "Together these used 3.0 vCPU-hours."]}}